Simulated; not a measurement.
{"formula": "Al2SbAs", "space_group": "P-4m2", "property": "a dopant's or impurity's charge states, levels and formation energy", "of": {"defect": "interstitial W"}, "series": ["Guests between the atoms in Al2SbAs (P-4m2)", "W between the atoms in different crystals"], "results": {"r²SCAN+rVV10": {"method": {"name": "r²SCAN+rVV10 supercell at one k-point, searched from several starting structures in PBEsol, corrected for its size, and set against HSE06's band edges, with the energies of the states that are stable or nearly so from a larger supercell of 96 atoms at four k-points", "program": "VASP 6.6.1 for the supercells and the alignment of the band edges, and our DFT code for the host's permittivities, gap in HSE06 and competing phases, with our own scripts for the search, the relaxations and the size correction", "known_error": "As it's run here, against 10 measured levels of interstitials (all in Si or Ge), this method was 0.08 eV off on average, or 7% of the gap (18% at worst), where guessing mid-gap is 27% off. Any that it didn't find in the gap (2) count as at its edge. That passed our mark. As it's run here, against 33 measured levels of 4d and 5d metals on a site (21 in Si or Ge), this method was 0.18 eV off on average, or 14% of the gap (35% at worst), and mostly too high, where guessing mid-gap is 26% off. Any that it didn't find in the gap (5) count as at its edge. That passed our mark. The tests of the method as it's run here weren't blind: the calculation, and our rules for which values count, were refined after results on those cases had been seen, though nothing was fitted to them. Formation energies were checked only for 8 interstitial 3d metals in Si, and were 0.43 eV (16%) from measured ones on average, and mostly too low.", "formation_energies": "They are VASP's, all lowered by 0.01 eV, which is our DFT code's difference from it on single points at a charge of +1, each with its own elements. That is because VASP's PAW files here are lighter."}, "values": {"host_band_gap_in_HSE06_eV": 1.33, "stable_charges": [2, 1, 0], "further_charges_may_be_stable": true, "transition_levels": [{"charges": "+2/+1", "above_valence_band_eV": 0.29, "below_conduction_band_eV": 1.04}, {"charges": "+1/0", "above_valence_band_eV": 0.9, "below_conduction_band_eV": 0.43}], "formation_energy_with_fermi_level_at_valence_band_top_eV": {"+3": 2.85, "+2": 2.69, "+1": 2.98, "0": 3.88}, "formation_energy_with_fermi_level_in_mid_gap_eV": 3.64, "growth_for_these_energies": {"favours_the_defect": "most", "chemical_potentials_from_elements_at_0_K_eV": {"W": 0.0}, "in_equilibrium_with": ["elemental W"]}, "unpaired_electrons": {"+2": 2, "+1": 1, "0": 0}, "capture_of_a_carrier": {"check_of_the_relaxation_energy": {"method": "r²SCAN+rVV10 in VASP, on its own structures, corrected for each cell's size", "in_the_first_supercell_at_one_k_point_eV": 0.1, "in_96_atoms_with_four_k_points_eV": 0.1}, "charge_before": 0, "captures": "hole", "zero_phonon_line_eV": 0.9, "relaxation_energy_eV": 0.1, "mean_phonon_energy_meV": null, "huang_rhys_factor": null, "classical_barrier_to_nonradiative_capture_eV": null, "emission_peak_if_radiative_eV": 0.8, "emission_width_at_300_K_eV": 0.17}}, "bader_charges": {"method": "Bader's partition of r²SCAN+rVV10's density in our DFT code, on VASP's structures and spins, in units of e. They are usually much smaller than formal charges.", "by_the_cell's_charge": {"+2": {"guest": 0.0, "nearest_neighbours": [{"element": "Al", "count": 4, "mean_charge": 1.99, "in_the_perfect_crystal": 1.99}, {"element": "Sb", "count": 4, "mean_charge": -1.69, "in_the_perfect_crystal": -1.91}, {"element": "As", "count": 2, "mean_charge": -1.91, "in_the_perfect_crystal": -2.06}]}, "+1": {"guest": -0.31, "nearest_neighbours": [{"element": "Al", "count": 4, "mean_charge": 2.0, "in_the_perfect_crystal": 1.99}, {"element": "Sb", "count": 4, "mean_charge": -1.75, "in_the_perfect_crystal": -1.91}, {"element": "As", "count": 2, "mean_charge": -1.93, "in_the_perfect_crystal": -2.06}]}, "0": {"guest": -0.65, "nearest_neighbours": [{"element": "Al", "count": 4, "mean_charge": 2.0, "in_the_perfect_crystal": 1.99}, {"element": "Sb", "count": 4, "mean_charge": -1.78, "in_the_perfect_crystal": -1.91}, {"element": "As", "count": 2, "mean_charge": -1.97, "in_the_perfect_crystal": -2.06}]}}}, "second_code": {"method": "Our DFT code repeated the stable states in r²SCAN+rVV10 as single points on VASP's structures and spins, with its own PAW files and its own energies of the elements. It then searched each for a lower electronic state, with the spin free and the atoms held. The structures, the band edges, any change in a larger supercell and any hydrogen-like estimate are taken from the first calculation, so those aren't checked.", "levels_above_valence_band": {"(+2/+1)": {"VASP_eV": 0.29, "dft_eV": 0.31, "difference_as_percent_of_the_gap": 1.5}, "(+1/0)": {"VASP_eV": 0.9, "dft_eV": 0.93, "difference_as_percent_of_the_gap": 1.8}}, "formation_energy_from_the_elements_in_mid_gap": {"VASP_eV": 3.66, "dft_eV": 3.64, "difference_as_percent": -0.4}, "search_by_charge": {"+2": "It found no state more than 0.05 eV lower.", "+1": "It found no state more than 0.05 eV lower.", "0": "It found no state more than 0.05 eV lower."}}, "g0w0": {"method": "Our DFT code ran G₀W₀ from r²SCAN, without spin–orbit coupling, on the host's own cell, with a k-mesh of 4×4×3, and on the defect's closed shells, with the supercell's 48 sites and one k-point. A closed shell's quasiparticle gives the level with the atoms held, and our own code corrects that for the cell's size, taking its charge as a point. VASP's energy of the relaxation that follows is added where an electron leaves, and subtracted where one arrives. A level that takes several electrons at once is the mean of its steps. These levels weren't converged in the cell's size or checked against measurements, and a d or f level can depend strongly on the functional from which G₀W₀ starts.", "host's_gap_eV": 1.6, "levels": {"(+1/0)": {"r²SCAN+rVV10's_level_as_percent_of_HSE06's_gap": 68, "G₀W₀'s_level_above_its_valence_band_eV": 1.03, "as_percent_of_its_gap": 64, "steps": [{"from_charge": 0, "to_charge": 1, "G₀W₀'s_level_with_the_atoms_held_eV": 0.78, "r²SCAN+rVV10's_relaxation_energy_eV": 0.1, "change_in_a_larger_supercell_eV": 0.15}]}}}}, "HSE06": {"method": {"name": "HSE06 supercell at one k-point, with the atoms relaxed from where r²SCAN+rVV10 left them after a search in PBEsol, and corrected for its size, with r²SCAN+rVV10's changes of energy in a larger supercell of 96 atoms at four k-points", "program": "Our DFT code, after the semilocal runs in VASP 6.6.1, with our own scripts for the search, the relaxations and the size correction", "known_error": "As it's run here, against 9 measured levels of interstitials (all in Si or Ge), this method was 0.13 eV off on average, or 12% of the gap (28% at worst), where guessing mid-gap is 26% off. Any that it didn't find in the gap (2) count as at its edge. That missed our pass mark, since it lacked over a fifth of the levels. It gave no value for 1 more. As it's run here, against 33 measured levels of 4d and 5d metals on a site (21 in Si or Ge), this method was 0.12 eV off on average, or 10% of the gap (32% at worst), and mostly too high, where guessing mid-gap is 26% off. Any that it didn't find in the gap (6) count as at its edge. That passed our mark. The tests of the method as it's run here weren't blind: the calculation, and our rules for which values count, were refined after results on those cases had been seen, though nothing was fitted to them."}, "values": {"host_band_gap_eV": 1.34, "stable_charges": [2, 1, 0], "further_charges_may_be_stable": true, "transition_levels": [{"charges": "+2/+1", "above_valence_band_eV": 0.24, "below_conduction_band_eV": 1.1}, {"charges": "+1/0", "above_valence_band_eV": 0.9, "below_conduction_band_eV": 0.45}], "capture_of_a_carrier": {"check_of_the_relaxation_energy": {"method": "r²SCAN+rVV10 in VASP, on its own structures, corrected for each cell's size", "in_the_first_supercell_at_one_k_point_eV": 0.1, "in_96_atoms_with_four_k_points_eV": 0.1}, "charge_before": 0, "captures": "hole", "zero_phonon_line_eV": 0.9, "relaxation_energy_eV": 0.12, "mean_phonon_energy_meV": 35, "huang_rhys_factor": 3.3, "classical_barrier_to_nonradiative_capture_eV": 1.3, "emission_peak_if_radiative_eV": 0.78, "emission_width_at_300_K_eV": 0.2}}}, "DD-RSH-CAM": {"method": {"name": "DD-RSH-CAM supercell at one k-point, with the atoms relaxed from where r²SCAN+rVV10 left them after a search in PBEsol, and corrected for its size, with r²SCAN+rVV10's changes of energy in a larger supercell of 96 atoms at four k-points", "program": "Our DFT code, after the semilocal runs in VASP 6.6.1, with our own scripts for the search, the relaxations and the size correction", "known_error": "As it's run here, against 9 measured levels of interstitials (all in Si or Ge), this method was 0.23 eV off on average, or 20% of the gap (54% at worst), and mostly too high, where guessing mid-gap is 26% off. Any that it didn't find in the gap (2) count as at its edge. That missed our pass mark, since it lacked over a fifth of the levels. It gave no value for 1 more. As it's run here, against 31 measured levels of 4d and 5d metals on a site (21 in Si or Ge), this method was 0.17 eV off on average, or 13% of the gap (32% at worst), and mostly too high, where guessing mid-gap is 25% off. Any that it didn't find in the gap (6) count as at its edge. That passed our mark. It gave no value for 2 more. The tests of the method as it's run here weren't blind: the calculation, and our rules for which values count, were refined after results on those cases had been seen, though nothing was fitted to them."}, "values": {"host_band_gap_eV": 1.42, "stable_charges": [2, 1, 0], "further_charges_may_be_stable": true, "transition_levels": [{"charges": "+2/+1", "above_valence_band_eV": 0.29, "below_conduction_band_eV": 1.14}, {"charges": "+1/0", "above_valence_band_eV": 0.93, "below_conduction_band_eV": 0.5}], "capture_of_a_carrier": {"check_of_the_relaxation_energy": {"method": "r²SCAN+rVV10 in VASP, on its own structures, corrected for each cell's size", "in_the_first_supercell_at_one_k_point_eV": 0.1, "in_96_atoms_with_four_k_points_eV": 0.1}, "charge_before": 0, "captures": "hole", "zero_phonon_line_eV": 0.93, "relaxation_energy_eV": 0.12, "mean_phonon_energy_meV": 33, "huang_rhys_factor": 3.7, "classical_barrier_to_nonradiative_capture_eV": 1.31, "emission_peak_if_radiative_eV": 0.8, "emission_width_at_300_K_eV": 0.2}}}}, "agreement": "The functionals r²SCAN+rVV10, HSE06 and DD-RSH-CAM agree that this defect can turn positive (a donor level), and that it is stable at a charge of +2, +1 and 0. A level counts here however deep it is, and needn't dope the crystal. Further charges may be stable in each. Of the levels that can be compared, (+2/+1) differs most: r²SCAN+rVV10, HSE06 and DD-RSH-CAM put it 22%, 18% and 20% of the way up their gaps, and differ by 4% of the gap. These results aren't independent: the hybrids start from r²SCAN+rVV10's structures and spins, or from each other's, and try no other charge, and r²SCAN+rVV10 takes HSE06's band edges.", "formation_energy_from_the_elements_in_mid_gap": {"about": "The guest comes from its element at 0 K, and any atom that it replaces returns to its own, so no compound limits their chemical potentials. The Fermi level is in the middle of HSE06's gap, and each method has its own lowest charge there. The elements have r²SCAN's structures and magnetic orders in each method, but for weak moments and moves worth under 0.05 eV, and any change that r²SCAN found in a larger supercell is added in each. Unless it's noted otherwise, the r²SCAN and rev-vdW-DF2 values are VASP's, shifted by our DFT code's difference from it on single points in r²SCAN. The HSE06 value comes from the same code and supercells as its levels, with no dispersion forces. The rev-vdW-DF2 value comes from single points in VASP on r²SCAN's structures and spins, at each charge within 0.5 eV of the lowest in r²SCAN. HSE06's and rev-vdW-DF2's formation energies haven't been checked against measurements. HSE06's value rests on elemental W, and a hybrid is poorly suited to a metal with partly filled d bands.", "r²SCAN+rVV10": {"program": "VASP, shifted towards our DFT code", "charge": 1, "energy_eV": 3.64}, "HSE06": {"program": "our DFT code", "charge": 1, "energy_eV": 3.66, "by_charge_with_fermi_level_at_valence_band_top_eV": {"+2": 2.75, "+1": 2.99, "0": 3.88}}, "rev-vdW-DF2": {"program": "VASP, shifted towards our DFT code", "charge": 1, "energy_eV": 3.67}, "agreement": {"on_the_sign": "they agree", "spread_eV": 0.03, "spread_as_percent_of_the_mean_size": 1}}, "explaining_quantities": {"about": "These are for the first supercell, and the charges that came out stable, except those whose energy is only an estimate. Each functional relaxes from the last one's structure, and stops once it's predicted to gain under 8 meV more (16 in r²SCAN, after its first step), so distances may be a few hundredths of an Å off its own minimum, or still the last one's. One k-point can split bonds that should be equal, by as much as 6% for a soft centre in a narrow gap, and so a splitting of that size doesn't show a real distortion. A guest's move off its site may be false too. Orbitals are Kohn–Sham ones at the supercell's one k-point, which misses the band edges, and count from that functional's own valence-band top with no correction for the cell's charge, so they aren't transition levels. The nearest atoms needn't all be bonded.", "host_band_edges_on_r²SCAN+rVV10's_structure_with_the_mean_potentials_aligned": {"r²SCAN+rVV10": {"valence_band_top_eV": 0.0, "conduction_band_bottom_eV": 1.02}, "HSE06": {"valence_band_top_eV": -0.25, "conduction_band_bottom_eV": 1.08}}, "host_static_permittivity_in_r²SCAN_principal_values": [11.1, 11.1, 11.2], "r²SCAN+rVV10": {"moments_and_shares": "within VASP's atomic spheres", "by_charge": {"+2": {"nearest_atoms_Å": {"Al": [2.7, 2.73, 2.75, 2.77], "As": [2.89, 2.9], "Sb": [2.93, 2.94, 2.95, 2.99]}, "largest_move_of_a_host_atom_Å": 0.13, "the_cell's_moment_μB": 2, "moment_on_the_guest_μB": 1.38, "highest_filled_orbital": {"eV": 0.05, "percent_on_the_guest": 69}, "lowest_empty_orbital": {"eV": 0.63, "percent_on_the_guest": 70}}, "+1": {"nearest_atoms_Å": {"Al": [2.65, 2.68, 2.7, 2.74], "As": [2.87, 2.9], "Sb": [2.93, 2.98, 2.99, 3.0]}, "largest_move_of_a_host_atom_Å": 0.12, "the_cell's_moment_μB": 1, "moment_on_the_guest_μB": 0.71, "highest_filled_orbital": {"eV": 0.33, "percent_on_the_guest": 70}, "lowest_empty_orbital": {"eV": 0.81, "percent_on_the_guest": 73}}, "0": {"nearest_atoms_Å": {"Al": [2.64, 2.64, 2.65, 2.66], "As": [2.91, 2.92], "Sb": [2.98, 2.98, 2.98, 2.98]}, "largest_move_of_a_host_atom_Å": 0.05, "the_cell's_moment_μB": 0, "highest_filled_orbital": {"eV": 0.5, "percent_on_the_guest": 70}, "lowest_empty_orbital": {"eV": 1.48, "percent_on_the_guest": 29}}}}, "HSE06": {"moments_and_shares": "Hirshfeld's and Voronoi's, in our DFT code", "by_charge": {"+2": {"nearest_atoms_Å": {"Al": [2.71, 2.74, 2.76, 2.79], "As": [2.89, 2.9], "Sb": [2.91, 2.92, 2.94, 2.97]}, "largest_move_of_a_host_atom_Å": 0.15, "the_cell's_moment_μB": 2, "moment_on_the_guest_μB": 1.37, "highest_filled_orbital": {"eV": -0.01, "percent_on_the_guest": 41}, "lowest_empty_orbital": {"eV": 1.07, "percent_on_the_guest": 35}}, "+1": {"nearest_atoms_Å": {"Al": [2.65, 2.69, 2.7, 2.75], "As": [2.87, 2.89], "Sb": [2.91, 2.97, 2.98, 2.99]}, "largest_move_of_a_host_atom_Å": 0.13, "the_cell's_moment_μB": 1, "moment_on_the_guest_μB": 0.69, "highest_filled_orbital": {"eV": 0.3, "percent_on_the_guest": 42}, "lowest_empty_orbital": {"eV": 1.3, "percent_on_the_guest": 39}}, "0": {"nearest_atoms_Å": {"Al": [2.64, 2.64, 2.65, 2.65], "As": [2.91, 2.92], "Sb": [2.97, 2.97, 2.97, 2.97]}, "largest_move_of_a_host_atom_Å": 0.05, "the_cell's_moment_μB": 0, "highest_filled_orbital": {"eV": 0.5, "percent_on_the_guest": 40}, "lowest_empty_orbital": {"eV": 1.83, "percent_on_the_guest": 7}}}}, "DD-RSH-CAM": {"moments_and_shares": "Hirshfeld's and Voronoi's, in our DFT code", "by_charge": {"+2": {"nearest_atoms_Å": {"Al": [2.71, 2.74, 2.76, 2.79], "As": [2.88, 2.89], "Sb": [2.91, 2.92, 2.94, 2.97]}, "largest_move_of_a_host_atom_Å": 0.15, "the_cell's_moment_μB": 2, "moment_on_the_guest_μB": 1.41, "highest_filled_orbital": {"eV": -0.03, "percent_on_the_guest": 41}, "lowest_empty_orbital": {"eV": 1.19, "percent_on_the_guest": 32}}, "+1": {"nearest_atoms_Å": {"Al": [2.65, 2.69, 2.7, 2.76], "As": [2.87, 2.89], "Sb": [2.91, 2.97, 2.98, 2.99]}, "largest_move_of_a_host_atom_Å": 0.14, "the_cell's_moment_μB": 1, "moment_on_the_guest_μB": 0.72, "highest_filled_orbital": {"eV": 0.24, "percent_on_the_guest": 41}, "lowest_empty_orbital": {"eV": 1.41, "percent_on_the_guest": 36}}, "0": {"nearest_atoms_Å": {"Al": [2.64, 2.64, 2.65, 2.65], "As": [2.91, 2.92], "Sb": [2.97, 2.97, 2.97, 2.97]}, "largest_move_of_a_host_atom_Å": 0.05, "the_cell's_moment_μB": 0, "highest_filled_orbital": {"eV": 0.42, "percent_on_the_guest": 39}, "lowest_empty_orbital": {"eV": 1.9, "percent_on_the_guest": 7}}}}}, "structure": {"host": {"relaxed_in": "r²SCAN+rVV10", "relaxed_by": "our DFT code", "cell": {"a": 4.179, "c": 5.918}, "sites": [["Al", "2g", 0, 0.5, 0.2691], ["Sb", "1a", 0, 0, 0], ["As", "1c", 0.5, 0.5, 0.5]], "starting_structure": "an ordered model of a disordered alloy, made by putting other elements into a structure from the Materials Project or the Crystallography Open Database and relaxing it with the learned potential PET-OMat"}, "defect_in_r²SCAN+rVV10": {"supercell_vectors_Å": [[-4.179, -8.358, -5.918], [4.179, -8.358, 5.918], [-8.358, 4.179, 5.918]], "the_16_nearest_atoms_from_the_guest_by_charge_Å": {"+2": [["Al", -2.16, 0.04, 1.62], ["Al", 2.16, -0.03, 1.66], ["Al", -0.05, 2.19, -1.66], ["Al", 0.03, -2.19, -1.7], ["As", 0.01, 0.01, -2.89], ["As", -0.01, -0.01, 2.9], ["Sb", 2.06, 2.08, -0.02], ["Sb", -2.06, -2.09, -0.04], ["Sb", 2.09, -2.09, -0.04], ["Sb", -2.11, 2.12, -0.02], ["Al", -0.04, 2.12, 4.28], ["Al", -2.11, 0.02, -4.3], ["Al", -0.01, -2.14, 4.3], ["Al", 2.12, 0.01, -4.32], ["Al", 2.07, -4.17, 1.61], ["Al", 2.05, 4.19, 1.6]], "+1": [["Al", 2.13, -0.02, 1.58], ["Al", -2.16, 0.04, 1.59], ["Al", -0.03, 2.18, -1.59], ["Al", 0.05, -2.18, -1.65], ["As", 0.01, 0.01, -2.87], ["As", -0.02, -0.01, 2.9], ["Sb", -2.06, -2.09, -0.04], ["Sb", 2.09, 2.12, -0.02], ["Sb", 2.11, -2.11, -0.03], ["Sb", -2.13, 2.12, -0.01], ["Al", -0.02, 2.11, 4.27], ["Al", -2.1, 0.02, -4.28], ["Al", -0.02, -2.12, 4.29], ["Al", 2.11, 0.01, -4.3], ["Al", -4.19, -2.04, -1.61], ["Al", 2.06, -4.18, 1.6]], "0": [["Al", -2.12, -0.01, 1.58], ["Al", 2.11, 0.0, 1.59], ["Al", 0.02, -2.11, -1.61], ["Al", 0.0, 2.12, -1.6], ["As", -0.02, -0.01, 2.91], ["As", 0.01, 0.02, -2.92], ["Sb", -2.09, -2.12, -0.03], ["Sb", 2.09, 2.12, 0.0], ["Sb", -2.11, 2.1, -0.01], ["Sb", 2.12, -2.1, -0.01], ["Al", -0.02, 2.09, 4.27], ["Al", -2.1, 0.01, -4.29], ["Al", -0.02, -2.11, 4.29], ["Al", 2.1, 0.0, -4.31], ["Al", 2.06, -4.17, 1.61], ["Al", 4.17, 2.08, -1.62]]}}}, "notes": {"on all the methods": ["Charges from +4 to 0 were calculated, in a supercell of 48 atoms whose images lie 11.1 Å apart. There, at one mean-value k-point, away from Γ, VASP relaxed 133 defect structures with PBEsol, and then, with r²SCAN+rVV10, the best at each charge that the defect held. A relaxation stops, often at its first step in the second functional, once it is predicted to gain under 4 meV more in the first or 8 meV in the second (16 after its first step), and that gain is counted. One that runs out of steps may have up to 50 meV left. The size correction (after Kumagai and Oba) uses a static permittivity of 11.1 to 11.2 by axis. Of the structures in PBEsol, 96 began from random places, at charges of +3, +2, +1 and 0. An earlier best structure at each such charge was also relaxed further in PBEsol, towards a tolerance of 0.2 meV. Where PBEsol left other forms near the best there, the lowest few were relaxed in r²SCAN+rVV10 too. Last, two in PBEsol began from the best structure of a nearby charge. That stage found no clearly lower state that is counted.", "Only its likeliest places and some random ones were calculated, so a lower one may have been missed.", "A guest that takes a host atom's site, and leaves that atom between the others, can count as this defect too, but the search often misses such forms. The values aren't compared with those of the two as separate defects, which may cost less.", "Only the nearest neighbours are listed, so longer bonds may be left out.", "Every value leaves out spin–orbit coupling, which in r²SCAN+rVV10 narrows the host's gap by 0.17 eV (17%). It is strong in the 5d shell of W, so any level or spin that involves that shell is less sure.", "The host was relaxed with its symmetry kept. On a coarser k-mesh that both codes took, VASP's gap with the supercell's PAW files differs from our DFT code's in HSE06 by +0.025 eV (+1.9%), and in DD-RSH-CAM by +0.101 eV (+7.2%). The conduction-band bottom is set by our DFT code's gap, so depths below it from VASP's cells would change by as much against VASP's own.", "DD-RSH-CAM's share of exact exchange comes from the electronic permittivity in r²SCAN, and wasn't made self-consistent. Fitted to the screening in the random-phase approximation on r²SCAN's bands, its inverse range is 1.17 Å⁻¹.", "The search can still miss a lower structure. In 91 settled defects of a random sample, twelve further random starting structures at each charge that they held lowered the least energy at some Fermi level by over 0.1 eV in 11, in r²SCAN's first supercell. The median of those falls was 0.4 eV (17% of the gap), and the largest 1.9 eV. Counting unstable charges too, 27 of 424 states fell by over 0.1 eV. This record's search had one more round than was tested there, and how often that still misses a structure wasn't measured.", "To scale any error here, 0.1 eV is 7.5% of this crystal's gap in HSE06. The tests and other runs of ours that the methods' notes cite mostly used earlier builds of the programs."], "on r²SCAN+rVV10": ["Aligned by the mean electrostatic potential, HSE06's valence-band top lies 0.25 eV below r²SCAN+rVV10's, and its conduction-band bottom 0.06 eV above r²SCAN+rVV10's, whose gap is 1.02 eV with the supercell's settings. Unless it is said below, a deep level stays put while those edges move, so its depth changes by that edge's shift.", "With r²SCAN+rVV10, VASP also relaxed the states that are stable or nearly so in a larger supercell, of 96 atoms whose images lie 14.5 Å apart, and corrected them likewise. That changed their energies by −0.05 eV at +3, 0.00 eV at +2, −0.04 eV at +1 and +0.11 eV at 0. In that cell they and the perfect crystal were last relaxed with four k-points in place of one, which by itself changed their energies by up to 0.09 eV. The results include those changes, while the structures and the relaxation that follows a capture are the first cell's. Any other charge takes the change of the nearest one that was repeated. Counting from the valence-band top, the first cell alone gave (+2/+1) at 0.33 eV; (+1/0) at 0.75 eV. A still larger cell might move (+1/0) by up to as much again, either way.", "At a charge of +2, with two unpaired electrons and 87% of the atoms' spin on one W, it has 4 Al at 2.70 to 2.77 Å, 2 As at 2.90 Å and 4 Sb at 2.93 to 2.99 Å. At a charge of +1, with one unpaired electron and 86% of the atoms' spin on one W, it has 4 Al at 2.65 to 2.74 Å, 2 As at 2.87 to 2.90 Å and 4 Sb at 2.93 to 3.00 Å. At a charge of 0, it has 4 Al at 2.65 Å, 2 As at 2.92 Å and 4 Sb at 2.98 Å.", "At a charge of 0 the defect can capture a hole from the valence-band top, which frees 0.90 eV. The atoms then move, by 1.4 amu^½ Å in mass-weighted distance, and give 0.10 eV to phonons, so the emission peaks at 0.80 eV. Of that relaxation, 0.03 eV is the correction for the cell's size, mostly for the ions' polarisation beyond it. The motion and its forces are only those within the cell. They relax too little within the cell for the phonons' energy to be told from noise, but by a classical estimate the band is 0.17 eV wide at half its height at 300 K. As it came, that energy is 36 meV, for a Huang–Rhys factor of 2.8, which is only for information. The two states' parabolas cross 1.6 eV up, which is the classical barrier to capture without light. Any error in HSE06's gap passes into these energies. This isn't the light of a transition within W's own d or f shells, which wasn't calculated. With so little relaxation the barrier can't be told from noise either. In our tests of an earlier version of this method in GaN, emission peaks were 0.15 to 0.9 eV too low, or 4 to 26% of its gap.", "Where W has a partly filled d or f shell, its levels are less sure, since r²SCAN misplaces such a shell. No run was made at a negative charge, since the search stops where PBEsol shows no level of the defect's own for more electrons, so such a state isn't ruled out. That near the valence-band top, and at so high a charge, (+2/+1) may not lie in the gap at all, given the error of the correction for the cell's size.", "No formation energy is given at a charge of +4, where the spin that lay lowest in PBEsol had some of its charge in a band, so that the one that was kept may be an excited state.", "The size correction reaches 1.8 eV in the first supercell, so the energy at a charge of +3 is less sure.", "The chemical potentials rest on energies at 0 K in r²SCAN+rVV10, by our DFT code, of the elements, the host and any competing phases, each relaxed within its symmetry and searched for lower magnetic states in small cells. Those phases were picked from lists of known and predicted crystals by earlier calculations and learned potentials' estimates, so one may have been missed. Unmeasured cells that seem to be only the host with a little of the guest weren't counted."], "on HSE06": ["Our DFT code then relaxed the perfect cell and six of the defect's structures in HSE06, on the same lattice but without dispersion forces. The perfect cell's atoms moved by up to 0.01 Å, which gained 0.01 eV, and the defect's structures were given the same moves beforehand. The valence-band top and the gap of 1.34 eV are HSE06's by our DFT code for the crystal's own cell, whose atoms were relaxed likewise, but on a k-mesh and with its symmetry kept. That widened the gap by 0.01 eV.", "At each structure's end our DFT code searched for a lower electronic state, with the net spin free. The atoms were held in that search, so it can miss a state that is lower only once they have moved. For the states that count it found none more than 0.03 eV lower.", "With r²SCAN+rVV10, VASP also relaxed the states that are stable or nearly so in a larger supercell, of 96 atoms whose images lie 14.5 Å apart, and corrected them likewise. That changed their energies by −0.05 eV at +3, 0.00 eV at +2, −0.04 eV at +1 and +0.11 eV at 0. In that cell they and the perfect crystal were last relaxed with four k-points in place of one, which by itself changed their energies by up to 0.09 eV. HSE06 wasn't run in that cell, and its energies at those charges are given the same changes. A still larger cell might move a level by up to as much again, either way. Any other charge takes the change of the nearest one that was repeated.", "As the Fermi level rises through the gap, the defect's charge goes from +2 to +1, then 0. (+2/+1) lies 0.24 eV above the valence-band top and 1.10 eV below the conduction-band bottom. (+1/0) lies 0.90 eV above the valence-band top and 0.45 eV below the conduction-band bottom. No negative state was found to be stable in the gap.", "Counting from the valence-band top, the study from r²SCAN+rVV10's energies, in HSE06's gap of 1.33 eV on r²SCAN's structure, has (+2/+1) at 0.29 eV; (+1/0) at 0.90 eV.", "At a charge of +2, with two unpaired electrons and 69% of the atoms' spin on one W, it has 4 Al at 2.71 to 2.79 Å, 2 As at 2.89 Å and 4 Sb at 2.91 to 2.97 Å. At a charge of +1, with one unpaired electron and 69% of the atoms' spin on one W, it has 4 Al at 2.65 to 2.75 Å, 2 As at 2.87 to 2.89 Å and 4 Sb at 2.91 to 2.99 Å. At a charge of 0, it has 4 Al at 2.65 Å, 2 As at 2.92 Å and 4 Sb at 2.97 Å.", "The defect's own relaxation in HSE06 gained 0.02 eV at +4, 0.01 eV at +3, 0.01 eV at +2, 0.02 eV at +1 and 0.01 eV at 0.", "At a charge of 0 the defect can capture a hole from the valence-band top, which frees 0.90 eV. The atoms then move, by 1.6 amu^½ Å in mass-weighted distance, and give 0.12 eV to phonons, so the emission peaks at 0.78 eV. Of that relaxation, 0.04 eV is the correction for the cell's size, mostly for the ions' polarisation beyond it. The motion and its forces are only those within the cell. By the forces that set off that motion, the phonons' mean energy is 35 meV, and so the Huang–Rhys factor is 3.3. That makes the band 0.15 eV wide at half its height in the cold, and 0.20 eV at 300 K. The two states' parabolas cross 1.3 eV up, which is the classical barrier to capture without light. Any error in HSE06's gap passes into these energies. Stiff modes rule the phonons' mean energy, so the Huang–Rhys factor is a lower bound. This isn't the light of a transition within W's own d or f shells, which wasn't calculated. This hybrid's light, as it's calculated here, wasn't checked against measurement.", "Where W has a partly filled d or f shell, its levels are less sure, since its starting structures and spins come from semilocal functionals, and a hybrid too can misplace such a shell. No run was made at a negative charge, since the search stops where PBEsol shows no level of the defect's own for more electrons, so such a state isn't ruled out. That near the valence-band top, and at so high a charge, (+2/+1) may not lie in the gap at all, given the error of the correction for the cell's size."], "on DD-RSH-CAM": ["Our DFT code then relaxed the perfect cell and six of the defect's structures in DD-RSH-CAM, on the same lattice but without dispersion forces. The perfect cell's atoms moved by up to 0.01 Å, which gained 0.00 eV, and the defect's structures were given the same moves beforehand. The valence-band top and the gap of 1.42 eV are DD-RSH-CAM's by our DFT code for the crystal's own cell, whose atoms were relaxed likewise, but on a k-mesh and with its symmetry kept. That widened the gap by 0.01 eV. DD-RSH-CAM's share of exact exchange falls from 100% at short range to 11% at long range, which is the inverse of the crystal's electronic permittivity, and is half way between at 0.4 Å.", "At each structure's end our DFT code searched for a lower electronic state, with the net spin free. The atoms were held in that search, so it can miss a state that is lower only once they have moved. For the states that count it found none more than 0.03 eV lower.", "With r²SCAN+rVV10, VASP also relaxed the states that are stable or nearly so in a larger supercell, of 96 atoms whose images lie 14.5 Å apart, and corrected them likewise. That changed their energies by −0.05 eV at +3, 0.00 eV at +2, −0.04 eV at +1 and +0.11 eV at 0. In that cell they and the perfect crystal were last relaxed with four k-points in place of one, which by itself changed their energies by up to 0.09 eV. DD-RSH-CAM wasn't run in that cell, and its energies at those charges are given the same changes. A still larger cell might move a level by up to as much again, either way. Any other charge takes the change of the nearest one that was repeated.", "As the Fermi level rises through the gap, the defect's charge goes from +2 to +1, then 0. (+2/+1) lies 0.29 eV above the valence-band top and 1.14 eV below the conduction-band bottom. (+1/0) lies 0.93 eV above the valence-band top and 0.50 eV below the conduction-band bottom. No negative state was found to be stable in the gap.", "Counting from the valence-band top, the study from r²SCAN+rVV10's energies, in HSE06's gap of 1.3 eV, has (+2/+1) at 0.29 eV; (+1/0) at 0.90 eV. That puts (+2/+1) 1.04 eV and (+1/0) 0.43 eV below HSE06's conduction-band bottom.", "At a charge of +2, with two unpaired electrons and 71% of the atoms' spin on one W, it has 4 Al at 2.71 to 2.79 Å, 2 As at 2.89 Å and 4 Sb at 2.91 to 2.97 Å. At a charge of +1, with one unpaired electron and 72% of the atoms' spin on one W, it has 4 Al at 2.65 to 2.76 Å, 2 As at 2.87 to 2.89 Å and 4 Sb at 2.91 to 2.99 Å. At a charge of 0, it has 4 Al at 2.65 Å, 2 As at 2.91 Å and 4 Sb at 2.97 Å.", "The defect's own relaxation in DD-RSH-CAM gained 0.01 eV at +4, 0.01 eV at +3, 0.01 eV at +2, 0.02 eV at +1 and 0.01 eV at 0.", "At a charge of 0 the defect can capture a hole from the valence-band top, which frees 0.93 eV. The atoms then move, by 1.6 amu^½ Å in mass-weighted distance, and give 0.12 eV to phonons, so the emission peaks at 0.80 eV. Of that relaxation, 0.03 eV is the correction for the cell's size, mostly for the ions' polarisation beyond it. The motion and its forces are only those within the cell. By the forces that set off that motion, the phonons' mean energy is 33 meV, and so the Huang–Rhys factor is 3.7. That makes the band 0.15 eV wide at half its height in the cold, and 0.20 eV at 300 K. The two states' parabolas cross 1.3 eV up, which is the classical barrier to capture without light. Any error in DD-RSH-CAM's gap passes into these energies. Stiff modes rule the phonons' mean energy, so the Huang–Rhys factor is a lower bound. This isn't the light of a transition within W's own d or f shells, which wasn't calculated. This hybrid's light, as it's calculated here, wasn't checked against measurement.", "Where W has a partly filled d or f shell, its levels are less sure, since its starting structures and spins come from semilocal functionals, and a hybrid too can misplace such a shell. No run was made at a negative charge, since the search stops where PBEsol shows no level of the defect's own for more electrons, so such a state isn't ruled out. That near the valence-band top, and at so high a charge, (+2/+1) may not lie in the gap at all, given the error of the correction for the cell's size."]}, "run_times": ["HSE06 single point, with a search for lower states, in our DFT code, 2 runs (48 to 49 atoms): 367 to 866 s each on 8 vCPUs (Intel Xeon).", "HSE06 relaxation, with a search for lower states, in our DFT code, 7 runs (48 to 49 atoms): 83 to 719 s each on 8 vCPUs (AMD EPYC, Intel Xeon).", "HSE06 band edges of the host in our DFT code, 2 runs (4 atoms): 7 to 8 s each on 16 vCPUs (AMD EPYC).", "HSE06 relaxation of the host's own cell in our DFT code (4 atoms): 9 s on 8 vCPUs (AMD EPYC).", "DD-RSH-CAM single point, with a search for lower states, in our DFT code, 2 runs (48 to 49 atoms): 157 to 761 s each on 8 vCPUs (AMD EPYC).", "DD-RSH-CAM relaxation, with a search for lower states, in our DFT code, 7 runs (48 to 49 atoms): 157 to 1,743 s each on 8 vCPUs (AMD EPYC, Intel Xeon).", "DD-RSH-CAM band edges of the host in our DFT code, 2 runs (4 atoms): 8 to 14 s each on 16 vCPUs (AMD EPYC, Intel Xeon).", "DD-RSH-CAM relaxation of the host's own cell in our DFT code (4 atoms): 16 s on 8 vCPUs (Intel Xeon).", "HSE06 single point of a reference in our DFT code (1 atoms): 14 s on 8 vCPUs (AMD EPYC).", "r²SCAN+rVV10 single point, with a search for lower states, in our DFT code, 4 runs (48 to 49 atoms): 30 to 145 s each on 8 vCPUs (AMD EPYC, Intel Xeon).", "r²SCAN+rVV10 single point of a reference in our DFT code (1 atoms): 9 s on 8 vCPUs (Intel Xeon).", "G₀W₀ of the host in our DFT code (4 atoms): 9 s on 16 vCPUs (AMD EPYC).", "G₀W₀ of a doped supercell in our DFT code (49 atoms): 159 s on 16 vCPUs (Intel Xeon)."]}